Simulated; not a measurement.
{"formula": "Ca2In3Sn3", "space_group": "Pmmm", "property": "electric field gradients and quadrupole couplings", "method": {"name": "r²SCAN", "program": "dft", "known_error": "In our tests on 74 crystals, 83 quadrupole couplings of various elements lay typically 10% from the measured ones, and within 25% four times in five, though small ones can be far off."}, "notes": ["The gradients are for atoms at rest. Vzz is the tensor's principal value of largest size. A coupling is the size of eQVzz/h, for the isotope's tabulated quadrupole moment Q (Stone, IAEA, INDC(NDS)-0833, 2021). A site's number counts its element's sites in the structure's order.", "Spin–orbit coupling is left out, which can move the gradients at and beside In and Sn. In our tests it moved some heavy elements' by next to nothing, and Bi's in Bi₂Se₃ by over half.", "The remaining notes are on the crystal's structure and ground state.", "r²SCAN puts grey tin, the reference for Sn, about 0.1 eV per atom too far below white tin, the metal (against the real difference in Mehl et al., arXiv:2010.07168). So a metal's formation energy can be about 0.1 eV too high for each Sn atom, as our fit to measured intermetallics also finds, with a wide scatter. That changes its energy above the hull only where elemental Sn is a competing phase."], "caution": "Some of these results are doubtful; see the notes after them.", "structure": {"cell": {"a": 4.658, "b": 4.872, "c": 9.24}, "sites": [["Ca", "2q", 0, 0, 0.2513], ["In", "1e", 0, 0.5, 0], ["In", "2t", 0.5, 0.5, 0.2473], ["Sn", "1b", 0.5, 0, 0], ["Sn", "1d", 0.5, 0, 0.5], ["Sn", "1g", 0, 0.5, 0.5]], "relaxed_in": "r²SCAN", "starting_structure": "a calculated one, made by putting other elements into a structure from the Materials Project or the Crystallography Open Database and relaxing it with the learned potential PET-OMat"}, "values": {"sites": {"Ca": {"Vzz_1e21_V_per_m2": 0.52, "asymmetry": 0.12, "isotope": "43Ca", "quadrupole_coupling_size_MHz": 0.509, "highest_NQR_line_MHz": 0.109}, "In1": {"Vzz_1e21_V_per_m2": 5.59, "asymmetry": 0.89, "Vzz_axis": "along a", "isotope": "115In", "quadrupole_coupling_size_MHz": 104, "highest_NQR_line_MHz": 16.2}, "In2": {"Vzz_1e21_V_per_m2": 4.87, "asymmetry": 0.38, "Vzz_axis": "along c", "isotope": "115In", "quadrupole_coupling_size_MHz": 91.0, "highest_NQR_line_MHz": 15.0}, "Sn1": {"Vzz_1e21_V_per_m2": 17.2, "asymmetry": 0.07}, "Sn2": {"Vzz_1e21_V_per_m2": 17.2, "asymmetry": 0.44}, "Sn3": {"Vzz_1e21_V_per_m2": 11.5, "asymmetry": 0.09}}}, "ground_state": {"method": "r²SCAN", "program": "dft", "energy_above_hull_meV_per_atom": 42, "magnetic_order": "none"}, "notes_on_the_results": {"notes": ["By Löwdin's projections, In1's p orbital along the axis of Vzz holds 0.57 electrons, and the two across it 0.69 each on average; In2's p orbital along the axis of Vzz holds 0.57 electrons, and the two across it 0.69 each on average. These counts move charge from anions to cations, so they compare only between sites with like neighbours, and to about 0.03 electron. In our tests an imbalance of under 0.2 electron followed the gradient poorly.", "At Ca, Sn1, Sn2 and Sn3, a coarser mesh of k-points may change the gradient by up to a quarter, or by 0.04 × 10²¹ V/m² where it is small.", "Where the asymmetry is near 1, Vzz's sign and axis say little."]}, "run_times": {"this_property": ["r²SCAN single point with electric field gradients, 2 runs (8 atoms): 13 s (900 k-points) and 17 s (1,872 k-points) on 16 vCPUs (AMD EPYC).", "r²SCAN single point (8 atoms, 450 k-points): 32 s on 4 vCPUs (AMD EPYC).", "Together these used 10 vCPU-minutes."]}}